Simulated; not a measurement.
{"film": "amorphous In–Ga–Zn oxide (In:Ga:Zn = 3:2:1)", "defect": "one added O", "series": "Added O atoms in amorphous In–Ga–Zn oxide (In:Ga:Zn = 3:2:1), from site to site", "method": "Plane-wave PAW DFT in our DFT code, at the one k-point (¼, ¼, ¼) and at the film's own fixed lattice. r²SCAN found the structures, with the middle of a smooth cutoff at 330 eV in the searches and then at 540 eV. HSE06, DD-PBE0 and HISS are single points at those structures, at 510 eV. DD-PBE0 has 1/ε∞ = 0.267 of exact exchange, by the film's calculated ε∞, and HISS is a double range-separated hybrid. An even number of electrons was relaxed without spin, and then tested for a lower magnetic state in r²SCAN, but in the hybrids only at a peroxide's saddles with a narrow gap. \"HSE06, relaxed\" is no single point, but has each structure converged again in HSE06. At each charge DFT relaxed starting structures about the site. Where a first round of those gave a form of the wanted sort, with an even number of electrons, a learned potential proposed more. The lowest form of that sort was taken, which needn't be the lowest in the cell. Where hops were searched, it then settled, step by step, into any lower minimum that it reaches with its charge kept, either over less than 0.2 eV or, if that minimum is no hop away, by a way no higher than its lowest hop. The film wasn't annealed about it. At −2 the added O is an oxide ion like the rest, and is taken to be the one that is left over when all O are matched to the perfect film's sites by the least movement. At 0 two O are bonded, as a peroxide. The first starts lay within about 3.5 Å of the chosen O, and were followed wherever they relaxed to. The charge −1, which has one hole within 4.2 Å of the added O, was searched from their forms. A single hole counts as trapped if two atoms have at least 0.45 of its spin in r²SCAN, by Hirshfeld's moments. r²SCAN tends to spread a hole, and to distort the film too little about it. It may find none where a hybrid would, and the hybrids' single points may bind one too weakly. That, or a missed form, would make the correlation energy U too low. So a hole was also relaxed in HSE06 directly, with the metals pushed back from one O near the defect, and the spin set there. It began from r²SCAN's lowest minimum, or from the form with no hole, and r²SCAN's starts may include its result. In \"HSE06, relaxed\", levels and comparisons between sites take the lower of the two forms, unless that hole went over 4.2 Å away. Where it's over 0.1 eV the lower, those comparisons leave out the other methods' values that involve this charge, as a film's means always do. They leave out those values in every method where HSE06's hole didn't stay at the defect, and r²SCAN's lies over 0.2 eV above one that spread or went elsewhere. A formation energy has the Fermi level at the same method's conduction edge, counts O from ½O₂ at rest, and has Kumagai and Oba's correction for a charge's images. A level (q/q′) is the Fermi level at which those charges' lowest forms tie. Unless they say otherwise, levels are counted from the same method's conduction edge in the perfect cell, with its atoms at rest, so a positive one is in the band. The valence edge is that cell's highest filled level, and a level under it means that the holes would rather be in the band. Two charges' forms may lie at different places, and what is calculated from both then includes the energy of that move. The edges are from a 2×2×2 mesh through Γ. Electrons that spread over more than a quarter of the atoms are the band's, and give no value. Atoms' charges and spins, lengths and harmonic wavenumbers are r²SCAN's, the last with all but the defect's own atoms held. A free energy adds the ideal gases, those atoms' modes and an O₂'s spin states, less the chosen O's three modes for each O of the film that those atoms include or replace, and no other change in the film's vibrations or edges. To see whether the glass itself had relaxed, each of r²SCAN's forms was undone and relaxed, which can miss a gain. A form one hop away wasn't, and may include one. It's the end of a hop that was recorded, and others may end lower. In, Ga and Zn count as bonded to O, F or N within 2.65, 2.35 and 2.5 Å, and to Cl within 0.35 more. Two anions are bonded within 2.1 Å, or 2.3 with Cl. A metal's count of O leaves out an added O₂. Its bond to O is broken or made if it passes that length by 0.15 Å on both sides. Coordinates are in Å from the middle of the defect's anions, or from the O that has most of a lone hole, as are a form's distances to the chosen site and to other forms. The film's change leaves out any atom that is added or taken out, with its bonds.", "film's_making": "The film is modelled by 8 cubic, periodic and stoichiometric cells of 174 atoms, with no surface and no hydrogen of their own. A learned potential cooled each from a melt, at 10 K/ps from 1,900 to 700 K, at no pressure. r²SCAN relaxed the cells to zero pressure, though a cube keeps a shear stress of about 1 GPa, and aged them: it put a vacancy (neutral, and +2) or a proton at each O, or a hydride beside each metal atom, relaxed, undid that and relaxed again, and kept any form that was over 0.04 eV lower with no O–O or metal–metal bond. A wider search can still find lower ones. A sputtered or ALD film isn't made so, and its structure may differ.", "known_errors": "At 30 sites of ten such defects in three compositions, r²SCAN's search was repeated with up to twice the starts and other random shakes. Of their 55 forms, 51 kept their energy within 0.05 eV. The other four differed by 0.3 to 0.5 eV (20 to 35% of r²SCAN's mean gap), two each way, so a search can miss a lower form. In cells four times as large, relaxed again in r²SCAN at the lower cutoff and with no new search, 55 formation energies moved by 0.13 eV, and 39 levels by 0.12 (root mean squares; both about 9% of that gap). Those of charged added O, of two holes and of two trapped electrons moved by up to 0.5. At the same structures, 16 r²SCAN levels differed in VASP by 0.04 eV, and 47 formation energies by 0.08 (root mean squares; 3 and 6% of that gap). From each method's conduction edge, 27 two-electron levels of added O, and of N, F or Cl in an O's place, lay on average 0.60 eV higher in r²SCAN than in the RPA with G₀W₀'s edge, and 0.42 higher in HSE06 (20 and 14% of G₀W₀'s gap). DD-PBE0's and HISS's differed from the RPA's by 2 and 4% of it (root mean squares).", "lab_check": "No energy or level of this defect in an amorphous film was compared with a measurement, so those and their trends with composition are unchecked. We found no sound measured energy of a peroxide of In, Ga or Zn. In crystals, the enthalpies of making Li₂O₂, SrO₂ and BaO₂ from their metals' oxides and O₂ were compared with measured ones, at 298 K and with r²SCAN's harmonic modes. HSE06's were too high by 0.29 eV for each added O (a root mean square; 49% of their size), which misses our bar of 0.2 eV, DD-PBE0's by 49%, HISS's by 41% and r²SCAN's by 27%. HSE06's changes between metals were off by 17% of the measured changes, within our bar of 50%. HSE06's gap of amorphous InGaZnO₄ is 21% under measured ones, and DD-PBE0's and HISS's are 8 to 9% over.", "cell": {"atoms": "In36 Ga24 Zn12 O102", "side_Å": 13.07, "film's_density_g/cm³": 6.15}, "site": "cell 7, site 76, an O that was chosen at random, apart from its cell's others", "cell's_gap_eV": {"r²SCAN": 1.29, "HSE06": 2.39, "DD-PBE0": 3.25, "HISS": 3.32, "HSE06, relaxed": 2.43}, "calculated_static_permittivity_in_the_correction": 14.0, "charges": [{"charge": "0", "starting_structures": "42", "it_is": "a peroxide ion", "bonds": ["O–O at 1.470 Å"], "its_anions": [{"atom": "O", "its_metals_(and_how_many_O_each_has)": "In at 2.12 Å (6 O), In at 2.18 Å (5 O)", "Bader_charge_e": -0.7}, {"atom": "O", "its_metals_(and_how_many_O_each_has)": "In at 2.19 Å (6 O), In at 2.25 Å (6 O)", "Bader_charge_e": -0.71}], "from_the_chosen_site_Å": 0.32, "film's_change": {"furthest_move": "O by 0.61 Å", "move_over_0.5_Å": "1 O", "bonds_broken": "1 In–O"}, "atoms_within_3.5_Å_xyz": "O 0.19 -0.42 -0.57; O -0.19 0.42 0.57; In -1.32 -0.04 -2.02; In -0.46 2.47 -0.16; In 2.16 -1.32 -0.29; O 2.32 -0.38 1.57; In -1.83 0.55 2.10; O -2.38 1.77 -0.81; O 1.61 2.61 -0.21; Ga 1.11 -0.91 2.84; O -0.43 2.02 -2.47; O -0.97 -3.15 -0.01; O -0.13 0.33 3.33; O -2.73 -1.51 -1.37; In 2.84 1.59 1.07; O -1.09 2.57 2.02", "its_own_atoms'_wavenumbers_cm⁻¹": [902, 529, 377, 326, 242, 176], "formation_energy_eV": {"r²SCAN": 0.5, "HSE06": 0.64, "DD-PBE0": 0.62, "HISS": 0.49, "HSE06, relaxed": 0.65}, "to_add_for_a_free_energy_eV": {"against": "0.2 bar of O₂"}}, {"charge": "−1", "starting_structures": "8, of which 2 spread the hole over many atoms", "its_anions": [{"atom": "O", "its_metals_(and_how_many_O_each_has)": "In at 2.08 Å (6 O), In at 2.16 Å (5 O), In at 2.25 Å (7 O)", "Bader_charge_e": -1.02, "spin": 0.42}], "atoms_with_at_least_0.1_of_the_hole's_spin": [{"atom": "O", "its_metals_(and_how_many_O_each_has)": "Ga at 1.80 Å (4 O), In at 2.12 Å (7 O)", "Bader_charge_e": -0.98, "spin": 0.47, "is_the_defect's_own_atom": false}, {"atom": "O", "its_metals_(and_how_many_O_each_has)": "In at 2.08 Å (6 O), In at 2.16 Å (5 O), In at 2.25 Å (7 O)", "Bader_charge_e": -1.02, "spin": 0.42, "from_the_first_Å": 2.25, "is_the_defect's_own_atom": true}], "from_the_chosen_site_Å": 2.69, "film's_change": {"furthest_move": "O by 1.23 Å", "move_over_0.5_Å": "1 O and 2 In", "bonds_broken": "3 In–O", "bonds_made": "2 In–O"}, "atoms_within_3.5_Å_xyz": "O 0.00 0.00 0.00; In -0.67 -1.96 0.25; In 1.44 0.61 1.49; In -1.16 1.93 -0.01; O 0.03 1.47 -1.70; O -0.63 -1.19 2.26; O 2.72 0.58 -0.15; O -0.13 2.21 1.86; O -2.72 0.78 0.73; Zn 2.64 -1.12 -1.12; O 1.63 -2.64 -0.24; O -1.30 -2.57 -1.65; O 2.16 -1.31 2.24", "formation_energy_eV": {"r²SCAN": 0.2, "HSE06": 0.41, "DD-PBE0": 0.03, "HISS": -0.08, "HSE06, relaxed": 0.38}, "of_which_the_images'_correction_in_r²SCAN_eV": 0.07, "the_hole_as_it_relaxed_in_HSE06_directly,_with_that_method's_lengths_and_spins": {"its_anions": [{"atom": "O", "its_metals_(and_how_many_O_each_has)": "In at 2.08 Å (6 O), In at 2.16 Å (5 O), In at 2.25 Å (7 O)", "spin": 0.4}], "atoms_with_at_least_0.1_of_the_hole's_spin": [{"atom": "O", "its_metals_(and_how_many_O_each_has)": "Ga at 1.81 Å (4 O), In at 2.12 Å (7 O)", "spin": 0.52, "is_the_defect's_own_atom": false}, {"atom": "O", "its_metals_(and_how_many_O_each_has)": "In at 2.08 Å (6 O), In at 2.16 Å (5 O), In at 2.25 Å (7 O)", "spin": 0.4, "from_the_first_Å": 2.2, "is_the_defect's_own_atom": true}], "from_the_chosen_site_Å": 2.71, "from_the_other_charges'_forms_Å": {"0": 2.9, "−2": 2.9}, "film's_change": {"furthest_move": "O by 1.20 Å", "move_over_0.5_Å": "1 O and 2 In", "bonds_broken": "3 In–O", "bonds_made": "1 In–O"}, "formation_energy_eV": {"HSE06, relaxed": 0.38}}}, {"charge": "−2", "starting_structures": "39", "it_is": "an oxide ion", "its_anions": [{"atom": "O", "its_metals_(and_how_many_O_each_has)": "Ga at 1.80 Å (4 O), In at 2.11 Å (5 O), In at 2.56 Å (5 O)", "Bader_charge_e": -1.26}], "from_the_chosen_site_Å": 3.46, "film's_change": {"furthest_move": "O by 1.46 Å", "move_over_0.5_Å": "4 O, 2 In and 1 Ga", "bonds_broken": "4 In–O and 1 Ga–O", "bonds_made": "3 In–O"}, "atoms_within_3.5_Å_xyz": "O 0.00 0.00 0.00; Ga -0.70 -0.87 -1.41; In -1.18 -0.44 1.69; In 1.26 2.21 0.23; O -0.38 2.40 1.38; O -0.05 -2.32 1.70; O -2.80 0.42 0.56; O 0.43 -0.63 -2.84; O 2.93 0.98 0.16; O -2.12 -0.02 -2.26; O -1.25 -2.66 -1.75; O 0.74 3.00 -1.64", "its_own_atoms'_wavenumbers_cm⁻¹": [628, 419, 247], "highest_filled_Kohn–Sham_level,_where_it's_over_the_valence_edge_and_lies_at_the_defect,_from_the_conduction_edge_eV": {"HSE06, relaxed": -1.96}, "formation_energy_eV": {"r²SCAN": -0.41, "HSE06": -0.55, "DD-PBE0": -1.31, "HISS": -1.59, "HSE06, relaxed": -0.62}, "of_which_the_images'_correction_in_r²SCAN_eV": 0.35, "to_add_for_a_free_energy_eV": {"against": "0.2 bar of O₂"}}], "between_the_charges'_forms_in_r²SCAN_Å": {"0 and −1": 2.8, "0 and −2": 3.8, "−1 and −2": 2.9}, "levels_from_the_conduction_edge_eV": {"(0/−2)": {"r²SCAN": -0.46, "HSE06": -0.6, "DD-PBE0": -0.97, "HISS": -1.04, "HSE06, relaxed": -0.63}, "(0/−1)": {"r²SCAN": -0.3, "HSE06": -0.23, "DD-PBE0": -0.59, "HISS": -0.58, "HSE06, relaxed": -0.27}, "(−1/−2)": {"r²SCAN": -0.61, "HSE06": -0.96, "DD-PBE0": -1.34, "HISS": -1.5, "HSE06, relaxed": -1.0}}, "those_levels_over_the_valence_edge_eV": {"(0/−2)": {"r²SCAN": 0.84, "HSE06": 1.79, "DD-PBE0": 2.28, "HISS": 2.28, "HSE06, relaxed": 1.8}, "(0/−1)": {"r²SCAN": 0.99, "HSE06": 2.16, "DD-PBE0": 2.66, "HISS": 2.74, "HSE06, relaxed": 2.16}, "(−1/−2)": {"r²SCAN": 0.68, "HSE06": 1.42, "DD-PBE0": 1.9, "HISS": 1.82, "HSE06, relaxed": 1.43}}, "correlation_energy_U,_the_second_electron's_level_less_the_first's_eV": {"r²SCAN": -0.31, "HSE06": -0.73, "DD-PBE0": -0.76, "HISS": -0.93, "HSE06, relaxed": -0.73}, "stablest_of_these_charges_at_the_conduction_edge,_before_any_hop": {"r²SCAN": "−2", "HSE06": "−2", "DD-PBE0": "−2", "HISS": "−2", "HSE06, relaxed": "−2"}, "those_methods_agree_on_it": true, "notes": ["At charge −1, the film doesn't go back once the defect is undone, but in r²SCAN stays 0.06 eV over where it began."], "note_on_the_runs": "A run of rough relaxations has up to four, with the time of all and the steps of the longest.", "run_times": ["rough r²SCAN relaxations of a search, in our DFT code, 34 runs (174 to 175 atoms): 108 to 1,821 s each on 4 vCPUs (AMD EPYC, Intel Xeon).", "relaxations with a learned potential, and not DFT, 2 runs (175 atoms): 7 s each on one shared H100.", "r²SCAN relaxation and single point, in our DFT code, 4 runs (174 to 175 atoms): 190 to 309 s each on 8 vCPUs (AMD EPYC).", "single points in HSE06, DD-PBE0, HISS, with the search for lower states, in our DFT code, 3 runs (175 atoms): 51 to 122 s each on one H100.", "HSE06 relaxation and single point, in our DFT code, 4 runs (175 atoms): 23 to 64 s each on one H100.", "r²SCAN force constants by finite differences, in our DFT code, 3 runs (174 to 175 atoms): 223 to 876 s each on 8 vCPUs (AMD EPYC, Intel Xeon).", "the molecule O₂ in each method, in our DFT code (2 atoms): 291 s on 8 vCPUs (AMD EPYC).", "rough r²SCAN relaxations of a search, in our DFT code (174 atoms): 15 s on one H200.", "r²SCAN relaxation and single point, in our DFT code (174 atoms): 17 s on one H200.", "single points in HSE06, DD-PBE0, HISS, with the search for lower states, in our DFT code (174 atoms): 40 s on one H200.", "HSE06 relaxation and single point, in our DFT code (174 atoms): 29 s on one H200.", "single points in r²SCAN, HSE06, DD-PBE0, HISS, with the search for lower states, in our DFT code (174 atoms): 172 s on one H200.", "single points in HSE06, with the search for lower states, in our DFT code (174 atoms): 41 s on one H200."]}